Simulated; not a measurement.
{"formula": "SbAsO4", "space_group": "C2/c", "property": "relaxed structure and formation energy", "method": {"name": "r²SCAN", "program": "dft", "known_error": "On oxides and halides in our tests, it missed measured formation enthalpies by 0.07 eV per atom and volumes by 1% on average. Its competing phases and elements may have used any of our builds. Put on one zero, their energies agreed within 0.13 meV per atom in nine of ten, but about one magnetic run in fifty ended in another state."}, "notes": ["A learned potential took the relaxation's first steps, and DFT finished it. No distortion of lower symmetry was looked for, except any that an order of spins or orbitals brings, so the crystal may be unstable against one.", "The values with spin–orbit coupling rest on a further run, with no atom moved. All the others leave it out.", "The hull is built from a list of measured and predicted phases of these elements, in the same method. Most of those were relaxed by a learned potential and then loosely by DFT, which in a few left the potential's cell as it was.", "A label such as O1 counts that element's sites, in the structure's order.", "The formation energy is relative to rhombohedral Sb, black As (not its usual form) and O₂ molecules.", "The gap in r²SCAN is typically 20 to 30% too narrow, by our tests."], "values": {"formation_energy_eV_per_atom": -1.357, "energy_above_hull_meV_per_atom": 34, "cohesive_energy_eV_per_atom": 4.15, "band_gap_eV": 3.15, "gap_is_direct": false, "least_direct_gap_eV": 3.29, "density_g_per_cm3": 5.83, "volume_Å3_per_atom": 12.37, "magnetic_order": "none", "formation_energy_with_spin_orbit_eV_per_atom": -1.349, "band_gap_with_spin_orbit_eV": 3.15, "least_direct_gap_with_spin_orbit_eV": 3.29, "dimensions_of_bonding": 3, "is_polar": false, "nearest_neighbours_Å": {"As–O": 1.83, "Sb–O": 1.95}, "neighbours": {"Sb": "6 O (4 at 1.95 and 2 at 2.05 Å) [SbO₆ octahedron, angles 85 to 95°]", "As": "4 O (2 at 1.83 and 2 at 2.10 Å, the nearest two 95° apart)", "O1": "2 As at 1.83 and 2.10 Å and 1 Sb at 2.05 Å", "O2": "2 Sb at 1.95 Å (133° apart)"}, "shortest_distances_of_other_pairs_Å": {"Sb–Sb": 3.58}, "lowest_mixture_of_other_formulas": [{"formula": "SbO(AsO4)", "space_group": "P2_12_12_1", "share_of_atoms": 0.389, "formation_energy_eV_per_atom": -1.389, "structure_is_from": "the Materials Project"}, {"formula": "SbO2", "space_group": "C2/c", "share_of_atoms": 0.333, "formation_energy_eV_per_atom": -1.499, "structure_is_from": "the Materials Project"}, {"formula": "As2O3", "space_group": "P2_1/c", "share_of_atoms": 0.278, "formation_energy_eV_per_atom": -1.265, "structure_is_from": "the Materials Project"}], "energy_above_that_mixture_meV_per_atom": 34}, "measured": ["Measured on SbAsO4 (P21/m): volume 14.65 Å³/atom (diffraction)."], "structure": {"cell": {"a": 12.022, "b": 4.827, "c": 5.289, "beta": 104.64}, "sites": [["Sb", "4c", 0.25, 0.25, 0], ["As", "4e", 0, 0.1684, 0.25], ["O", "8f", 0.0891, 0.0876, 0.9634], ["O", "8f", 0.1934, 0.4387, 0.6671]], "relaxed_in": "r²SCAN", "before_relaxation": {"source": "a calculated one from the Open Quantum Materials Database", "space_group": "C2/c", "cell": {"a": 11.961, "b": 4.833, "c": 5.317, "beta": 105.07}, "sites": [["Sb", "4c", 0.25, 0.25, 0], ["As", "4e", 0, 0.1778, 0.25], ["O", "8f", 0.0892, 0.0867, 0.9669], ["O", "8f", 0.1882, 0.4386, 0.6642]]}}, "notes_on_the_results": {"notes": ["Through its 6 O, Sb shares corners with 4 Sb (Sb–O–Sb 133°) and 4 As. Through its 4 O, As shares edges with 2 As, and corners with 4 Sb.", "Another structure of this formula, a measured one (COD 9011214) in space group P2_1/m, whose strongest bonds, judged by their lengths, form layers, lies 13 meV per atom below the crystal. That structure has a formation energy of −1.370 eV per atom and 15.3 Å³ per atom, and is listed with 12 atoms in its primitive cell. On its own mesh of k-points, that structure's gap is 3.9 eV in r²SCAN.", "The relaxed crystal is itself among the listed phases, one built by analogy with a form of BiSbO₄.", "No moments survive from a start with parallel spins.", "The band gap is indirect, from the zone-boundary point k = (0.5, 0.5, 0) to the zone-boundary point k = (1, 0, 0). The least direct gap lies at a point near k = (0.44, 0, 0.08). Here k is in the reciprocal axes of the conventional cell."]}, "run_times": {"relaxation_and_ground_state": ["The learned potential PET-MAD, first guess at the structure, which DFT may not use (12 atoms): 19 s on 4 vCPUs (AMD EPYC).", "r²SCAN single point, 3 runs (12 atoms): from 4 s (48 k-points) to 10 s (240 k-points) on 4 vCPUs, summing to 21 s.", "r²SCAN relaxation (12 atoms, 64 k-points, 6 steps): 13 s on 4 vCPUs (Intel Xeon).", "r²SCAN single point with band energies (12 atoms, 64 k-points, bands at 135 k-points): 6 s on 16 vCPUs (Intel Xeon).", "r²SCAN single point with band energies, 2 runs (12 atoms, 64 k-points): 9 s (bands at 20 k-points) and 13 s (bands at 53 k-points) on 4 vCPUs (Intel Xeon).", "r²SCAN+SOC single point with band energies (12 atoms, 48 k-points, bands at 13 k-points): 6 s on 16 vCPUs (Intel Xeon).", "Together these used 8.2 vCPU-minutes."]}}